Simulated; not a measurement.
{"formula": "ScNb2Zn6", "space_group": "P6/mmm", "property": "magnetic moments under pressure", "method": {"name": "r²SCAN, from cells of slightly less and more volume with the shape and atoms relaxed, at 0 K", "program": "dft", "known_error": "In our tests of r²SCAN on three strongly magnetic metals, the net moment's fall with pressure was within 12% of the measured one in two of them, but three times too small in YFe₂, and in 29 crystals whose d ln m/d ln V was 1 or more, another meta-GGA found no magnetic order in half, and typically differed by a factor of two in the rest."}, "caution": "The crystal's structure or ground state is in some doubt; see the notes after the results.", "structure": {"cell": {"a": 7.367, "c": 3.007}, "sites": [["Sc", "1a", 0, 0, 0], ["Nb", "2c", "1/3", "2/3", 0], ["Zn", "6k", 0.3359, 0, 0.5]], "relaxed_in": "r²SCAN", "starting_structure": "a calculated one from the Alexandria database"}, "values": {"log_moment_slope_with_log_volume": -0.57, "hydrostatic_bulk_modulus_GPa": 124}, "ground_state": {"method": "r²SCAN", "program": "dft", "energy_above_hull_meV_per_atom": 108, "magnetic_order": "ferromagnetic", "kind_of_order_is_decided_in_this_method": false}, "notes_on_the_results": {"notes": ["With 2% less and more volume (steps of 0.02 in ln V), and the shape and atoms relaxed, in the same magnetic order, the pressure changes by +2.60 and −2.38 GPa, which is a bulk modulus of 124 GPa. Each 1% of volume changes a by 0.31% and c by 0.38%.", "The integral of the spin density's size, which is 0.06 μB per atom, changes by +1.11% when squeezed and by −1.15% when stretched, so d ln m/d ln V is −0.57. The net moment changes by +0.007 and −0.008 μB per formula unit.", "The remaining notes are on the crystal's structure and ground state.", "The magnetic order is undecided, since the lowest states are too close to rank with confidence. DFT often gives a metal weak moments that the real one lacks, so this one's may not be real."]}, "run_times": {"this_property": ["r²SCAN relaxation in a fixed cell, 5 runs (9 atoms, 784 k-points, spin-polarised): from 15 s (2 steps) to 25 s (3 steps) on 16 vCPUs (Intel Xeon), summing to 1.7 min."]}}